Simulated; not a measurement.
{"formula": "Cu2AuGeSe4", "space_group": "I-42m", "property": "Mössbauer parameters", "of": {"nucleus": "197Au"}, "method": {"name": "r²SCAN", "program": "dft", "known_error": "Those of linear gold(I) were 11 to 38% too small, and those of square-planar gold(III) up to 1.9 mm/s off, most of all where the measured one is near zero."}, "notes": ["Spin–orbit coupling is left out, which can move the gradients at and beside Au. In our tests it moved some heavy elements' by next to nothing, and Bi's in Bi₂Se₃ by over half."], "values": {"sites": {"Au": {"isomer_shift_mm_per_s": null, "quadrupole_splitting_mm_per_s": 0.8, "Vzz_1e21_V_per_m2": 7.56, "asymmetry": 0, "Vzz_axis": "along c"}}}, "structure": {"cell": {"a": 5.716, "c": 10.932}, "sites": [["Cu", "4d", 0, 0.5, 0.25], ["Au", "2a", 0, 0, 0], ["Ge", "2b", 0, 0, 0.5], ["Se", "8i", 0.2375, 0.2375, 0.367]], "relaxed_in": "r²SCAN", "starting_structure": "a calculated one from the Alexandria database"}, "ground_state": {"method": "r²SCAN", "program": "dft", "energy_above_hull_meV_per_atom": 50, "magnetic_order": "none"}, "notes_on_the_results": {"notes": ["The parameters are for atoms at rest. Velocities are for the γ ray of 77.3 keV. The splitting has the sign of eQVzz, for the ground level's tabulated quadrupole moment Q of +547 mb (Stone, IAEA, INDC(NDS)-0833, 2021).", "At Au the isomer shift comes out as −1.25 mm/s.", "By Löwdin's projections in the DFT code, Au's d orbitals hold 9.73 electrons, and dxy + dx²−y² − (dxz + dyz)/2 − dz² is 0.00, with z along the axis of Vzz. These counts move charge from anions to cations, so they compare only between sites with like neighbours, and to about 0.03 electron. A positive imbalance makes Vzz more positive, but uneven p orbitals, which aren't counted, often outweigh it.", "The isomer shift is against a source in Pt, from the density at the nucleus by a straight line that is fitted to the measured shifts of 12 sites. It misses those by nearly a fifth of their range, so the shift isn't given as a value."]}, "run_times": {"this_property": ["r²SCAN single point with electric field gradients (8 atoms, 2,304 k-points): 2.0 min on 4 vCPUs (Intel Xeon).", "r²SCAN single point with electric field gradients on a coarser k-mesh as a check (8 atoms, 1,024 k-points): 2.0 min on 4 vCPUs (Intel Xeon).", "r²SCAN single point (8 atoms, 600 k-points): 41 s on 4 vCPUs (AMD EPYC).", "Together these used 19 vCPU-minutes."]}}